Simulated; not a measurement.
{"formula": "Mg3ZnO4", "space_group": "Cmmm", "property": "orbital make-up of the electronic states", "method": {"name": "r²SCAN, with Löwdin's projections of the states", "program": "our DFT code", "known_error": "In our tests on 61 crystals, our DFT code and VASP agreed within 0.05 eV on a centre and 1 point on a share nine times in ten, but another choice of orbitals often changes a share by 10 to 60% of itself, and typically moves a centre by 0.1 eV, or by 0.3 for an early metal's d and 0.7 for a metal's p."}, "notes": ["Our DFT code projects the states on free atoms' orbitals, made orthogonal by Löwdin's method, and our own script averages over energy, so counts and shares are approximate.", "A shell's centre is the mean energy of the middle 80% of its filled states, over all its element's atoms, and its marks are the means around their 10% and 90% points. Its count includes its share of the bonds, so a formally empty shell has one too.", "What a shell has below the lowest energy that is counted, as in the 2s bands of N, O and F, is left out, so its count can be short.", "In our tests against measurement (in arXiv:1505.05245 and arXiv:2007.11150), r²SCAN put the d states of Zn and Cd 1.6 to 3.2 eV too high.", "Energies are from the valence-band top, and states are counted down to −12 eV, or −17 for Zn 3d. A shell may have gaps between its marks, so its centre is a mean and needn't be a level. Weight in a distant band can pull a mark far out, and the centre too.", "The shares of the highest filled and the lowest empty state are means over any states that are degenerate with them. Those within 0.3 eV can differ, since a flatter band nearby can outweigh that state.", "The remaining notes are on the crystal's structure and ground state.", "The gap in r²SCAN is typically 20 to 30% too narrow, by our tests."], "caution": "Some of these results are doubtful; see the notes after them.", "values": {"filled_shells": {"Zn 3d": {"electrons_per_atom": 9.9, "centre_eV": -4.24, "lower_mark_eV": -5.1, "upper_mark_eV": -2.0}, "O 2p": {"electrons_per_atom": 5.5, "centre_eV": -2.22, "lower_mark_eV": -4.7, "upper_mark_eV": -0.5}}, "shares_within_0.3_eV_of_the_valence_band_top_percent": {"O 2p": 83, "Zn 3d": 15, "the rest": 2}, "shares_within_0.3_eV_of_the_conduction_band_bottom_percent": {"O 2p": 6, "the rest": 94}, "shares_of_the_highest_filled_state_percent": {"O 2p": 82, "Zn 3d": 17, "the rest": 2}, "shares_of_the_lowest_empty_state_percent": {"O 2p": 3, "the rest": 97}}, "structure": {"cell": {"a": 5.965, "b": 8.44, "c": 2.987}, "sites": [["Mg", "2a", 0, 0, 0], ["Mg", "4f", 0.25, 0.25, 0.5], ["Zn", "2b", 0.5, 0, 0], ["O", "4h", 0.2452, 0, 0.5], ["O", "4i", 0, 0.2473, 0]], "relaxed_in": "r²SCAN", "starting_structure": "a calculated one from the Alexandria database"}, "ground_state": {"method": "r²SCAN", "program": "our DFT code", "energy_above_hull_meV_per_atom": 24, "magnetic_order": "none"}, "notes_on_the_results": {"notes": ["The rest of the states lies in shells that aren't named, such as most elements' outer s, or in no orbital, as between the atoms. At the conduction-band bottom it is so large that the named shells are a poor description. Most metals' empty p shells aren't projected on, so their neighbours' counts and shares take in part of that weight."]}, "run_times": {"this_property": ["Our DFT code, r²SCAN single point with density of states (8 atoms, 225 k-points, 2,736-point k-mesh for the density of states): 10 s on 16 vCPUs (AMD EPYC)."]}}